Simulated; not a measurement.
{"title": "On fluorinated α-Al₂O₃(0001), with 15.3 F per nm², GeCl₄ hands one Cl to one Al atom, and leaves with one of the surface's halogen atoms", "sort": "barrier of a ligand exchange", "process": "A model of a step in thermal atomic layer etching. Materials and reagents are varied systematically, so this pair needn't be a known or workable etch.", "equation": "F* + GeCl₄ → Cl* + GeFCl₃", "notation": "A star marks what is bound to the surface. Each gas is the one written molecule, though some would condense or form dimers, as those of Al and Ga do strongly.", "surface": "fluorinated α-Al₂O₃(0001), with 15.3 F per nm². The reacting atom is one of the top Al atoms, chosen for its bonds to F. It starts with 3 O and 3 F as neighbours, of which no F is terminal. Only paths that hand the ligand to that atom were searched.", "series": [{"series": "On fluorides and fluorinated surfaces, GeCl₄ hands one Cl to a metal atom, and leaves with one of the surface's halogen atoms", "what_changes": "the surface", "here": "fluorinated α-Al₂O₃(0001), with 15.3 F per nm²"}, {"series": "On surfaces of Al₂O₃ that end in a halide, GeCl₄ hands one Cl to a metal atom, and leaves with one of the surface's halogen atoms", "what_changes": "the face or the site", "here": "fluorinated α-Al₂O₃(0001), with 15.3 F per nm²"}, {"series": "On fluorinated α-Al₂O₃(0001), with 15.3 F per nm², a reagent hands one Cl to one Al atom, and leaves with one of the surface's halogen atoms", "what_changes": "the reagent", "here": "GeCl₄"}, {"series": "On fluorinated α-Al₂O₃(0001), with 15.3 F per nm², MCl₄ hands one Cl to one Al atom, and leaves with one of the surface's halogen atoms", "what_changes": "the central atom M", "here": "Ge"}], "method": {"slab": "The slab was cut from the bulk crystal, with 4 Al–O₃–Al layers, of which the lowest is held. Each outer Al and its three O were replaced by three F. Its back has the same ending, which is held too. For this record DFT relaxed all but the 28 held atoms of the slab's 126 (Al₄₂O₄₂F₄₂), in a periodic cell of 12.58 by 12.58 Å at 120° (1.37 nm²) that is 25 Å high.", "dft": "Plane-wave PAW DFT, with a cutoff of 570 eV (around which the plane waves fade out), the Γ point alone, Gaussian smearing of 0.02 eV and a dipole correction. Each gas is one molecule in a box, at the same cutoff. Structures were converged on r²SCAN+rVV10's own forces, to 0.03 eV/Å unless a doubt says otherwise, by our optimiser, in which a learned potential only chooses the next point. Each energy is then a single point with a search for lower electronic states, magnetic ones included. The values in HSE06-D3(BJ), rev-vdW-DF2, RPBE and ωB97M-V are such single points on r²SCAN+rVV10's structures, and not those methods' own minima or saddles. RPBE has no dispersion term, so can put a state that dispersion binds, as it does a large adsorbed molecule, far too high.", "search": "Paths were searched with the potential PET-MAD (PET-MAD-S 1.6, learned from r²SCAN without spin), with D3(BJ) added. From 64 choices of reacting atoms it relaxed 203 poses with the bonds half made, tried to climb from 36 of them to saddles, and drove the bonds from 20 other starts, and found 44 paths, repeats included. The choices were of these sorts: Ge goes to a bridging F of the same Al atom; Ge goes to a bridging F that isn't bonded to that Al atom. 4 of the lowest paths were then tried in DFT. The record gives one that runs downhill from the gas if there is one, and otherwise the lowest, preferring those without side reactions. Each saddle has a negative curvature in DFT, and was followed down on both sides. A lower path, or another reaction altogether, may exist. Any barrier between the gas and the path's start wasn't searched for in DFT. Where a path's products lie above its saddle, it was ranked mostly by their energy in the potential. The potential also searched for deeper bound states, from about 30 starts in which the ligand had already passed. By the potential, none was deep enough for its rise to the products to exceed the path's largest.", "zero_point_terms": "They are harmonic, from the vibrations of 13 atoms at and around the reacting bonds, with all the others held.", "warnings": "The optimiser's points go through the program's interface for dynamics, which can warn of a trajectory's energy whenever the search jumps to an unrelated structure. A real change of electronic state at a given structure shows against its single point, and is then listed as a doubt."}, "known_errors": ["This sort missed our check against the temperatures at which chlorosilanes begin to exchange Cl for F on fluoride powders, which tests only an order. Over 14 cases, the path's highest point over the free reagent in r²SCAN+rVV10 put 16 of 22 like pairs (73%) in the measured order, where the mark was 75% and chance gives 50%. No other reagent or sort of surface was tested. Si(CH₃)₄, which doesn't react, lay above SiCl₄ on 5 of the 5 fluorides that have both values, where the mark was 5 of 6. No single step's measured barrier was found.", "A search with twice the effort and another seed led DFT to a highest saddle or a product over 0.1 eV lower in 8 of 28 repeated cases (by up to 1.19 eV), and to another sort of outcome in 3. On bare oxides alone, it found a lower one in 4 of 7. A finer k-mesh changed 14 cases' energies by 0.003 eV on average (0.4% of their mean size), and by at most 0.01.", "Molecules and crystals passed our check of the changes between like cases, against measured or tabulated enthalpies, which include the vibrations that these energies lack. r²SCAN+rVV10's mean errors, with their shares of the enthalpies' mean size, were 0.17 eV (5%) for 19 sublimations of halides, 0.10 eV (9%) for 13 gaseous dimers and adducts, 0.31 eV (33%) for 9 gas reactions that each exchange two to four F for Cl (half of it from InF₃ alone) and 0.33 eV (35%) for 4 reactions that form gaseous acetylacetonates. In the first two groups its values mostly lie above the enthalpies. On r²SCAN+rVV10's structures the four shares were 4, 8, 50 and 52% in HSE06-D3(BJ); 11, 10, 39 and 46% in rev-vdW-DF2; 43, 42, 41 and 53% in RPBE; 4, 5, 35 and 24% in ωB97M-V.", "Energies are electronic ones, extrapolated to no smearing, with no zero-point, thermal or entropy terms and no spin–orbit coupling. They hold for this slab and coverage, and the slab's size wasn't varied for this case."], "doubts": ["Its metal atoms are sixfold, under a closed layer of bridging F, so it's probably far less reactive than a rough fluorinated surface.", "Some of these results are doubtful; see the notes after them."], "reacting_bonds": {"site_and_mechanism": "Ge goes to a bridging F of the same Al atom", "bonds_to_form": ["Cl129–Al104", "Ge127–F116"], "bonds_to_break": ["Ge127–Cl129"], "bonds_free_to_break_or_stay": ["F116–Al104"]}, "outcome": "One saddle was found on the path.", "values": [{"quantity": "barrier", "definition": "The energy of the saddle less that of the path's start.", "eV": {"r²SCAN+rVV10": 3.4, "HSE06-D3(BJ)": 3.46, "rev-vdW-DF2": 3.27, "RPBE": 3.58, "ωB97M-V": 3.38}, "agreement": "The slab's 4 methods with dispersion span 0.19 eV, or 6% of r²SCAN+rVV10's value.", "zero_point_term_to_add_eV": {"r²SCAN+rVV10": -0.02}}, {"quantity": "saddle's energy from the gas", "definition": "The energy of the saddle less that of the reactants apart. It's negative where the saddle lies below the gas's level.", "eV": {"r²SCAN+rVV10": 3.1, "HSE06-D3(BJ)": 3.03, "rev-vdW-DF2": 3.01, "RPBE": 3.74, "ωB97M-V": 3.04}, "agreement": "The slab's 4 methods with dispersion agree on the sign, and span 0.09 eV, or 3% of r²SCAN+rVV10's value. RPBE, without dispersion, has the same sign as r²SCAN+rVV10.", "zero_point_term_to_add_eV": {"r²SCAN+rVV10": -0.01}}, {"quantity": "reverse barrier", "definition": "The energy of the saddle less that of the path's end.", "eV": {"r²SCAN+rVV10": 0.87, "HSE06-D3(BJ)": 0.89, "rev-vdW-DF2": 0.96, "RPBE": 1.52, "ωB97M-V": 0.95}, "agreement": "The slab's 4 methods with dispersion span 0.09 eV, or 10% of r²SCAN+rVV10's value.", "zero_point_term_to_add_eV": {"r²SCAN+rVV10": -0.01}}, {"quantity": "largest rise", "definition": "Each method's own largest rise from one state to a later one, between the reactants and the products, among the states that it calculated. In r²SCAN+rVV10 it's from the path's start to the saddle.", "eV": {"r²SCAN+rVV10": 3.4, "HSE06-D3(BJ)": 3.46, "rev-vdW-DF2": 3.27, "RPBE": 3.74, "ωB97M-V": 3.38}, "agreement": "The slab's 4 methods with dispersion span 0.19 eV, or 6% of r²SCAN+rVV10's value.", "zero_point_term_to_add_eV": {"r²SCAN+rVV10": -0.02}}, {"quantity": "adsorption energy", "definition": "The energy of the path's start less that of the reactants apart. It's negative where the gas binds, before it reacts. Only places near the reacting sites were searched.", "eV": {"r²SCAN+rVV10": -0.3, "HSE06-D3(BJ)": -0.43, "rev-vdW-DF2": -0.26, "RPBE": 0.16, "ωB97M-V": -0.33}, "agreement": "The slab's 4 methods with dispersion agree on the sign, and span 0.17 eV, or 57% of r²SCAN+rVV10's value. RPBE, without dispersion, has the opposite sign to r²SCAN+rVV10.", "zero_point_term_to_add_eV": {"r²SCAN+rVV10": 0.01}}, {"quantity": "reaction energy", "definition": "The energy of the products apart less that of the reactants apart. It's negative where the step releases energy. The surface after was relaxed from this path's end, and may not be in its lowest form.", "eV": {"r²SCAN+rVV10": 2.94, "HSE06-D3(BJ)": 2.87, "rev-vdW-DF2": 2.62, "RPBE": 2.06, "ωB97M-V": 2.84}, "agreement": "The slab's 4 methods with dispersion agree on the sign, and span 0.32 eV, or 11% of r²SCAN+rVV10's value. RPBE, without dispersion, has the same sign as r²SCAN+rVV10.", "zero_point_term_to_add_eV": {"r²SCAN+rVV10": -0.02}}, {"quantity": "reaction energy before anything leaves", "definition": "The energy of the path's end less that of the reactants apart.", "eV": {"r²SCAN+rVV10": 2.22, "HSE06-D3(BJ)": 2.14, "rev-vdW-DF2": 2.04, "RPBE": 2.22, "ωB97M-V": 2.1}, "agreement": "The slab's 4 methods with dispersion agree on the sign, and span 0.18 eV, or 8% of r²SCAN+rVV10's value. RPBE, without dispersion, has the same sign as r²SCAN+rVV10.", "zero_point_term_to_add_eV": {"r²SCAN+rVV10": 0.0}}, {"quantity": "desorption energy of what leaves", "definition": "The energy of the products apart less that of the path's end. It includes the surface's relaxation afterwards, and no barrier to it was searched for.", "eV": {"r²SCAN+rVV10": 0.72, "HSE06-D3(BJ)": 0.73, "rev-vdW-DF2": 0.58, "RPBE": -0.16, "ωB97M-V": 0.74}, "agreement": "The slab's 4 methods with dispersion agree on the sign, and span 0.16 eV, or 22% of r²SCAN+rVV10's value. RPBE, without dispersion, has the opposite sign to r²SCAN+rVV10.", "zero_point_term_to_add_eV": {"r²SCAN+rVV10": -0.02}}, {"quantity": "reaction energy once the surface has settled", "definition": "The same equation's energy, with the surface after in the lowest form that a separate search found for the ligand on that atom. It was relaxed by DFT, at a cutoff of 570 eV throughout, and no path to it was calculated. This record's doubts don't cover that form.", "eV": {"r²SCAN+rVV10": 1.22, "rev-vdW-DF2": 1.22, "RPBE": 1.39, "HSE06-D3(BJ)": 1.13, "ωB97M-V": 1.17}, "agreement": "The slab's 4 methods with dispersion agree on the sign, and span 0.09 eV, or 7% of r²SCAN+rVV10's value. RPBE, without dispersion, has the same sign as r²SCAN+rVV10."}], "rate_constants": {"about": "log₁₀ of rates in s⁻¹ over one saddle at one site, by harmonic transition-state theory. Each takes its method's energies, and r²SCAN+rVV10's quantum vibrations of the atoms that the zero-point terms cover, with those under 50 cm⁻¹ raised to that. The spread is that of the methods with dispersion. It isn't the whole error, since tunnelling, other paths, anharmonic motion and the other atoms' entropy are left out. None is given where a barrier is too low for the theory, or from a molecule that the method binds by under 3kT. They haven't been checked against measurements, and aren't rates of growth or etching.", "tables": [{"of": "From the gas over the saddle. It's for a free site and an ideal gas at 1 Torr, and holds while adsorbed molecules mostly desorb again. None is given where they would mostly fill the site.", "rates": [{"celsius": 150, "log10_per_second": {"r²SCAN+rVV10": -36.0, "HSE06-D3(BJ)": -35.1, "rev-vdW-DF2": -34.9, "RPBE": -43.6, "ωB97M-V": -35.4}, "spread_in_decades": 1.1}, {"celsius": 250, "log10_per_second": {"r²SCAN+rVV10": -28.8, "HSE06-D3(BJ)": -28.1, "rev-vdW-DF2": -27.9, "RPBE": -34.9, "ωB97M-V": -28.3}, "spread_in_decades": 0.9}, {"celsius": 350, "log10_per_second": {"r²SCAN+rVV10": -23.8, "HSE06-D3(BJ)": -23.3, "rev-vdW-DF2": -23.1, "RPBE": -29.0, "ωB97M-V": -23.4}, "spread_in_decades": 0.7}]}, {"of": "From the path's start over the saddle. The molecule can desorb instead, so this doesn't rank gases by how readily they react.", "rates": [{"celsius": 150, "log10_per_second": {"r²SCAN+rVV10": -27.9, "HSE06-D3(BJ)": -28.5, "rev-vdW-DF2": -26.3, "RPBE": null, "ωB97M-V": -27.6}, "spread_in_decades": 2.2}, {"celsius": 250, "log10_per_second": {"r²SCAN+rVV10": -20.1, "HSE06-D3(BJ)": -20.7, "rev-vdW-DF2": -18.9, "RPBE": null, "ωB97M-V": -19.9}, "spread_in_decades": 1.8}, {"celsius": 350, "log10_per_second": {"r²SCAN+rVV10": -14.9, "HSE06-D3(BJ)": -15.3, "rev-vdW-DF2": -13.8, "RPBE": null, "ωB97M-V": -14.7}, "spread_in_decades": 1.5}]}, {"of": "Backwards from the path's end over the saddle. The molecule can desorb instead, so this doesn't rank gases by how readily they react.", "rates": [{"celsius": 150, "log10_per_second": {"r²SCAN+rVV10": 1.7, "HSE06-D3(BJ)": 1.5, "rev-vdW-DF2": 0.6, "RPBE": null, "ωB97M-V": 0.8}, "spread_in_decades": 1.1}, {"celsius": 250, "log10_per_second": {"r²SCAN+rVV10": 3.6, "HSE06-D3(BJ)": 3.5, "rev-vdW-DF2": 2.7, "RPBE": null, "ωB97M-V": 2.9}, "spread_in_decades": 0.9}, {"celsius": 350, "log10_per_second": {"r²SCAN+rVV10": 5.0, "HSE06-D3(BJ)": 4.9, "rev-vdW-DF2": 4.2, "RPBE": null, "ωB97M-V": 4.4}, "spread_in_decades": 0.8}]}]}, "states": {"about": "All of these are r²SCAN+rVV10's, unless a key names another method. An atom's number is its place in the cell, and a bonded neighbour is any atom within about 1.3 times the sum of the covalent radii, which at a saddle can be a mere contact. Energies count from the surface before the step, with any arriving gas far away. An imaginary wavenumber is from DFT's curvature along a direction that the optimiser's model gave, so its size is a lower limit. A slab's gap and edges are those of the whole thin slab at its k-points, surface states and underside included, so they aren't the material's own. Where a molecule has no bound empty level, its LUMO is a state of its box. The dipole is the whole cell's, and is positive where its positive end is on top.", "in_order": [{"state": "the surface before the step", "is": "a minimum", "lengths_Å": {"F116–Al104": 1.76}, "bonded_neighbours_Å": {"Al104": "F113 1.76, F116 1.76, F120 1.76, O79 1.92, O74 1.92, O73 1.92", "F116": "Al104 1.76, Al96 1.84"}, "bader_charges_e": {"Al104": 2.62, "F116": -0.89}, "gap_eV": {"r²SCAN+rVV10": 7.71, "HSE06-D3(BJ)": 8.7}, "band_edges_from_the_vacuum_eV": {"r²SCAN+rVV10": {"highest_filled": -9.32, "lowest_empty": -1.61}, "HSE06-D3(BJ)": {"highest_filled": -10.19, "lowest_empty": -1.5}}, "dipole_e_Å": -0.04}, {"state": "the arriving gas", "is": "a molecule of GeCl₄", "lengths_Å": {"Ge127–Cl129": 2.11}, "bonded_neighbours_Å": {"Ge127": "Cl131 2.11, Cl129 2.11, Cl130 2.11, Cl128 2.11", "Cl129": "Ge127 2.11"}, "bader_charges_e": {"Ge127": 1.98, "Cl129": -0.49}, "homo_lumo_gap_eV": {"r²SCAN+rVV10": 5.29, "HSE06-D3(BJ)": 6.33}}, {"state": "the path's start", "is": "a minimum", "energy_eV": -0.3, "lengths_Å": {"Cl129–Al104": 3.8, "Ge127–F116": 3.96, "Ge127–Cl129": 2.12, "F116–Al104": 1.76}, "bonded_neighbours_Å": {"Al104": "F120 1.76, F116 1.76, F113 1.76, O73 1.92, O74 1.92, O79 1.92", "F116": "Al104 1.76, Al96 1.85", "Ge127": "Cl130 2.11, Cl128 2.12, Cl131 2.12, Cl129 2.12", "Cl129": "Ge127 2.12"}, "bader_charges_e": {"Al104": 2.62, "F116": -0.89, "Ge127": 1.98, "Cl129": -0.49, "sum over the atoms from the gas": 0.02}, "gap_eV": {"r²SCAN+rVV10": 5.24, "HSE06-D3(BJ)": 6.29}, "dipole_e_Å": -0.03}, {"state": "the saddle", "is": "a saddle", "energy_eV": 3.1, "lengths_Å": {"Cl129–Al104": 2.21, "Ge127–F116": 1.94, "Ge127–Cl129": 2.6, "F116–Al104": 1.86}, "angles_deg": {"Ge127–Cl129–Al104": 84, "F116–Al104–Cl129": 86, "Cl129–Ge127–F116": 74, "Al104–F116–Ge127": 116}, "imaginary_wavenumber_per_cm": 94, "bonded_neighbours_Å": {"Al104": "F120 1.68, F113 1.70, F116 1.86, F110 2.29, O73 2.14, Cl129 2.21", "F116": "Al104 1.86, Ge127 1.94", "Ge127": "F116 1.94, Cl131 2.11, Cl128 2.11, Cl130 2.13, Cl129 2.60", "Cl129": "Al104 2.21, Ge127 2.60"}, "bader_charges_e": {"Al104": 2.61, "F116": -0.81, "Ge127": 2.06, "Cl129": -0.69}, "gap_eV": {"r²SCAN+rVV10": 3.87, "HSE06-D3(BJ)": 4.91}, "dipole_e_Å": 0.38, "other_bonds_since_the_reactants": "Al104–F110 formed, and O74–Al104, O79–Al104 and Al96–F116 parted"}, {"state": "the path's end", "is": "a minimum", "energy_eV": 2.22, "lengths_Å": {"Cl129–Al104": 2.09, "Ge127–F116": 1.8, "Ge127–Cl129": 3.56, "F116–Al104": 1.96}, "bonded_neighbours_Å": {"Al104": "F120 1.70, F113 1.72, F110 1.92, F116 1.96, Cl129 2.09", "F116": "Ge127 1.80, Al104 1.96", "Ge127": "F116 1.80, Cl130 2.08, Cl131 2.08, Cl128 2.09", "Cl129": "Al104 2.09"}, "bader_charges_e": {"Al104": 2.6, "F116": -0.78, "Ge127": 2.13, "Cl129": -0.81}, "gap_eV": {"r²SCAN+rVV10": 3.73, "HSE06-D3(BJ)": 5.03}, "dipole_e_Å": 0.99, "other_bonds_since_the_reactants": "Al104–F110 formed, and O73–Al104, O74–Al104, O79–Al104 and Al96–F116 parted"}, {"state": "the surface after the step", "is": "a minimum", "lengths_Å": {"Cl129–Al104": 2.05}, "bonded_neighbours_Å": {"Al104": "F120 1.69, F113 1.71, F110 1.78, Cl129 2.05", "Cl129": "Al104 2.05"}, "bader_charges_e": {"Al104": 2.59, "Cl129": -0.8}, "gap_eV": {"r²SCAN+rVV10": 6.49, "HSE06-D3(BJ)": 7.53}, "band_edges_from_the_vacuum_eV": {"r²SCAN+rVV10": {"highest_filled": -8.23, "lowest_empty": -1.74}, "HSE06-D3(BJ)": {"highest_filled": -9.15, "lowest_empty": -1.62}}, "dipole_e_Å": 0.34, "other_bonds_since_the_reactants": "Al104–F110 formed, and O73–Al104, O74–Al104, O79–Al104 and Al95–F110 parted"}, {"state": "the leaving gas", "is": "a molecule of GeCl₃F", "lengths_Å": {"Ge127–F116": 1.71}, "bonded_neighbours_Å": {"F116": "Ge127 1.71", "Ge127": "F116 1.71, Cl130 2.10, Cl131 2.10, Cl128 2.10"}, "bader_charges_e": {"F116": -0.69, "Ge127": 2.17}, "homo_lumo_gap_eV": {"r²SCAN+rVV10": 5.62, "HSE06-D3(BJ)": 6.67}}]}, "structures": {"about": "Positions in Å of the reacting groups and the atoms that hold them, with the vacuum along +z. The minima and saddles are r²SCAN+rVV10's. The slab is periodic in its plane, so two bonded atoms may be printed a cell apart.", "the path's start": "O73 1.11 0.96 10.24; O74 0.28 -1.44 10.24; O79 -1.39 0.48 10.24; Al96 -0.90 -2.59 11.16; Al104 0.00 0.00 11.48; F110 2.57 1.96 12.31; F113 1.52 -0.32 12.31; F116 -1.03 -1.15 12.31; F120 -0.48 1.47 12.31; Ge127 -1.84 -0.18 16.06; Cl128 -1.72 -0.32 18.17; Cl129 0.11 0.03 15.27; Cl130 -2.73 -1.94 15.29; Cl131 -3.01 1.50 15.54", "the saddle": "O73 1.12 1.01 10.45; O74 0.28 -1.50 10.22; O79 -1.46 0.52 10.24; Al96 -0.85 -2.61 10.98; Al104 0.61 0.66 12.50; F110 2.53 1.88 12.31; F113 1.79 -0.53 12.27; F116 -0.65 -0.56 13.15; F120 -0.56 1.86 12.36; Ge127 -0.98 -0.50 15.06; Cl128 0.38 -1.61 16.23; Cl129 1.05 1.08 14.63; Cl130 -2.60 -1.87 14.92; Cl131 -1.98 1.25 15.69", "the path's end": "O73 1.18 1.02 10.18; O74 0.29 -1.50 10.21; O79 -1.45 0.50 10.22; Al96 -0.84 -2.60 10.97; Al104 0.97 1.12 13.32; F110 2.40 1.98 12.36; F113 1.55 -0.24 12.45; F116 -0.27 -0.12 14.18; F120 -0.35 1.69 12.42; Ge127 -1.44 0.04 15.54; Cl128 -0.34 -0.40 17.26; Cl129 1.51 1.97 15.16; Cl130 -2.86 -1.42 15.10; Cl131 -2.17 1.99 15.42"}, "notes_on_the_results": {"doubts": ["Another proposed path, which might be lower, came to nothing in DFT. A fragment took another site first.", "By the surface after the step, Al104 has lost 3 further bonds and risen 1.8 Å. So this path also pulls that atom from its site, and says little about the step at a more open one.", "DFT also converged a saddle 0.45 eV lower, on a proposed path that it didn't follow. That may belong to only a part of the step or lead to a poorer product, or the barrier may be that much lower.", "This path leaves the surface 1.72 eV above its lowest form, so its reaction energy, and any rise to its products, overstate what the exchange has to cost."]}, "run_times": ["search for a molecule's low forms with the learned potential OrbMol-v2, 2 runs (5 atoms): 9 to 12 s each on 8 vCPUs (AMD EPYC).", "search for the step's paths with the learned potential PET-MAD and D3(BJ) (131 atoms): 4,463 s on 16 vCPUs (Intel Xeon).", "r²SCAN+rVV10 relaxation, with the learned potential PET-MAD choosing the steps, 6 runs (126 to 131 atoms): 31 to 98 s each on 16 vCPUs (AMD EPYC, Intel Xeon).", "r²SCAN+rVV10 single point, with a search for lower electronic states, 9 runs (126 to 131 atoms): 44 to 170 s each on 16 vCPUs (AMD EPYC, Intel Xeon).", "r²SCAN+rVV10 relaxation of a molecule in the DFT code, with the learned potential PET-MAD choosing the steps, 3 runs (5 atoms): 16 to 132 s each on 8 vCPUs (AMD EPYC, Intel Xeon).", "r²SCAN+rVV10 single point of a molecule in the DFT code, with a search for lower electronic states, 5 runs (5 atoms): 28 to 42 s each on 8 vCPUs (AMD EPYC, Intel Xeon).", "r²SCAN+rVV10 search for saddles and their ends in the DFT code, with the learned potential PET-MAD choosing the steps (131 atoms): 7,453 s on 16 vCPUs (Intel Xeon).", "rev-vdW-DF2 single point of a molecule in the DFT code, with a search for lower electronic states, 4 runs (5 atoms): 21 to 37 s each on 8 vCPUs (AMD EPYC, Intel Xeon).", "RPBE single point of a molecule in the DFT code, with a search for lower electronic states, 4 runs (5 atoms): 11 to 23 s each on 8 vCPUs (AMD EPYC, Intel Xeon).", "HSE06-D3(BJ) single point of a molecule in the DFT code, with a search for lower electronic states, 2 runs (5 atoms): 38 to 78 s each on 8 vCPUs (AMD EPYC, Intel Xeon).", "ωB97M-V single point of a molecule in the DFT code, with a search for lower electronic states, 2 runs (5 atoms): 128 to 167 s each on 8 vCPUs (AMD EPYC, Intel Xeon).", "rev-vdW-DF2 single point, with a search for lower electronic states, 2 runs (126 atoms): 33 to 46 s each on 16 vCPUs (AMD EPYC).", "RPBE single point, with a search for lower electronic states, 2 runs (126 atoms): 21 to 27 s each on 16 vCPUs (AMD EPYC).", "HSE06-D3(BJ) single point, with a search for lower electronic states, 2 runs (126 atoms): 12 to 15 s each on one H200.", "ωB97M-V single point, with a search for lower electronic states, 2 runs (126 atoms): 25 to 28 s each on one H200.", "rev-vdW-DF2 single points on 4 structures in the DFT code, with a search for lower electronic states (131 atoms): 212 s on 16 vCPUs (Intel Xeon).", "RPBE single points on 4 structures in the DFT code, with a search for lower electronic states (131 atoms): 100 s on 16 vCPUs (AMD EPYC).", "HSE06-D3(BJ) single points on 4 structures in the DFT code, with a search for lower electronic states (131 atoms): 884 s on 16 vCPUs (Intel Xeon).", "ωB97M-V single points on 4 structures in the DFT code, with a search for lower electronic states (131 atoms): 3,089 s on 16 vCPUs (AMD EPYC).", "r²SCAN+rVV10 force constants by finite differences in the DFT code, 5 runs (126 to 131 atoms): 436 to 1,242 s each on 16 vCPUs (AMD EPYC, Intel Xeon).", "r²SCAN+rVV10 force constants by finite differences in the DFT code, 2 runs (5 atoms): 102 to 214 s each on 8 vCPUs (AMD EPYC, Intel Xeon).", "search for bound states with the learned potential PET-MAD and D3(BJ) (131 atoms): 311 s on 16 vCPUs (AMD EPYC).", "search for low forms with the learned potential PET-MAD and D3(BJ) (126 atoms): 1,350 s on 16 vCPUs (AMD EPYC).", "r²SCAN+rVV10 relaxation of a molecule in the DFT code, with the learned potential OrbMol-v2 choosing the steps, 2 runs (5 atoms): 15 to 29 s each on 16 vCPUs (AMD EPYC).", "HSE06-D3(BJ) single point of a molecule in the DFT code, with a search for lower electronic states, 2 runs (5 atoms): 8 to 9 s each on one H200.", "ωB97M-V single point of a molecule in the DFT code, with a search for lower electronic states, 2 runs (5 atoms): 12 to 21 s each on one H200."]}